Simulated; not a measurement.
{"formula": "Bi3SbS6", "space_group": "P2_1/m", "property": "refractive index and optical absorption", "method": {"name": "r²SCAN with spin–orbit coupling, by independent particles, with the shift that would give HSE06's gap without the coupling, and without excitons, local fields or phonons", "program": "dft", "known_error": "In our tests it missed 15 measured gaps of compounds of Tl, Pb or Bi by 0.4 eV on average, mostly too low, and eight refractive indices were 4% too high."}, "notes": ["Each transition is smeared by 0.1 eV, which limits how well an onset is placed.", "Local fields would lower the index and the absorption most for light polarised perpendicular to its layers. In our tests on four layered semiconductors, that index less the one within the layers was 0.2 to 0.6 too high, so a large birefringence may be half the real one, and a small one many times too small or of the wrong sign.", "The remaining notes are on the crystal's structure and ground state.", "Without spin–orbit coupling, the gap in r²SCAN+rVV10 of a compound of Pb, Bi or Po can be far wider than the real one, as it is in PbTe and Bi₂Te₃.", "With spin–orbit coupling a gap in r²SCAN+rVV10 is usually too narrow, so it needn't be nearer the real one than the gap without."], "caution": "Some of these results are doubtful; see the notes after them.", "values": {"refractive_index_at_long_wavelengths": 3.57, "electronic_permittivity": 12.8, "refractive_index_at_589_nm": 4.4, "refractive_index_at_589_nm_by_polarisation": {"along c": 4.07, "perpendicular to the bc plane": 4.46, "along b": 4.66}, "birefringence_at_long_wavelengths": 0.355, "birefringence_at_589_nm": 0.597, "abbe_number": null, "onset_of_direct_absorption_at_1_per_μm_eV": 1.34, "onset_above_band_gap_eV": 0.12, "onset_of_direct_absorption_at_10_per_μm_eV": 1.8, "direct_absorption_at_589_nm_per_μm": 19, "efficiency_of_an_ideal_solar_cell_0.5_μm_thick_by_direct_absorption_percent": 29.3}, "structure": {"cell": {"a": 11.704, "b": 3.963, "c": 11.736, "beta": 107.53}, "sites": [["Bi", "2e", 0.0379, 0.25, 0.335], ["Bi", "2e", 0.4245, 0.25, 0.8485], ["Bi", "2e", 0.6555, 0.25, 0.571], ["Sb", "2e", 0.8138, 0.25, 0.0152], ["S", "2e", 0.0436, 0.25, 0.8898], ["S", "2e", 0.2293, 0.25, 0.2636], ["S", "2e", 0.3933, 0.25, 0.0678], ["S", "2e", 0.4298, 0.25, 0.6042], ["S", "2e", 0.7494, 0.25, 0.2005], ["S", "2e", 0.8746, 0.25, 0.5114]], "relaxed_in": "r²SCAN+rVV10", "starting_structure": "a calculated one from the Alexandria database"}, "ground_state": {"method": "r²SCAN+rVV10", "program": "dft", "energy_above_hull_meV_per_atom": 32, "magnetic_order": "none"}, "notes_on_the_results": {"notes": ["Every transition is moved up by 0.30 eV, which without the coupling would make the least direct gap 1.63 eV, as in HSE06. The coupling narrows r²SCAN's least direct gap by 0.32 eV, to 1.01 eV, which the shift makes 1.31 eV. It narrows r²SCAN's band gap by 0.31 eV, and the same change turns the 1.53 eV in HSE06 into 1.22 eV.", "The polarisations' onsets lie close together: their spread, from where one reaches 1 per μm to where all do, is 0.07 eV.", "Up to 8 eV, the mean ε₂, smoothed, has a peak of 19 at 3.2 eV.", "Light of 589 nm lies above the direct gap, so the index there is the real part of a complex one, which we haven't tested and which can change fast with the wavelength. The mean index rises by 0.0254 from 656 to 486 nm, for an Abbe number of 133.9, which doesn't count, since the crystal absorbs at or near those wavelengths.", "Sunlight (AM1.5G) offers 39.0 mA/cm² above the band gap of 1.22 eV, of which a film 500 nm thick on a mirror, with no reflection at its front, absorbs 34.5 by direct transitions. With only the radiative loss of a perfect absorber with that gap, a film's efficiency would be 29.3%.", "Without the coupling, by the same functional and shift, absorption would reach 1 per μm at 1.70 eV, which is 0.17 eV above its band gap of 1.53 eV; the spread between polarisations would be 0.30 eV; at 589 nm the absorption would be 4.7 per μm and the index 4.24; a film's efficiency would be 25.3%."]}, "run_times": {"this_property": ["r²SCAN single point (20 atoms, 18 k-points): 9 s on 4 vCPUs (AMD EPYC).", "r²SCAN single point (20 atoms, 84 k-points): 10 s on 16 vCPUs (AMD EPYC).", "r²SCAN single point with band energies, 3 runs (20 atoms, 18 k-points): from 8 s (bands at 26 k-points) to 19 s (bands at 72 k-points) on 16 vCPUs (AMD EPYC), summing to 37 s.", "HSE06 single point with band energies (20 atoms, 36 k-points, bands at 8 k-points): 38 s on 32 vCPUs (AMD EPYC).", "r²SCAN+SOC single point with band energies (20 atoms, 18 k-points, with a search for the band edges over many further k-points): 36 s on 16 vCPUs (AMD EPYC).", "r²SCAN+SOC single point with independent-particle optics (20 atoms, 48 k-points, 384-point k-mesh for the optics, 188 empty bands): 42 min on 16 vCPUs (AMD EPYC).", "r²SCAN single point with independent-particle optics (20 atoms, 48 k-points, 384-point k-mesh for the optics, 94 empty bands): 2.8 min on 16 vCPUs (AMD EPYC).", "r²SCAN single point with independent-particle optics (20 atoms, 36 k-points, 94 empty bands): 12 min on 4 vCPUs (AMD EPYC).", "Together these used 13 vCPU-hours."]}}